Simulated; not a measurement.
{"formula": "Ca4YIn5", "space_group": "P4/mmm", "property": "surface energy and work function", "of": {"face": "(1 0 0)", "terminations": ["Ca4Y, with 5 In at 1.91 Å beneath it as cut", "5 In, with Ca4Y at 1.91 Å beneath it as cut"]}, "method": {"name": "r²SCAN on a slab", "program": "dft", "known_error": "In our r²SCAN tests, work functions were 0.2 eV too low on average and up to 0.7 (37 faces of 16 crystals), and five elements' mean surface energies within 21% of measurement; compounds' are untested."}, "notes": ["The surface stress is rough: in our test on one face of a metal, it went from 0.8 to 1.9 N/m with the mesh and the thickness.", "The cut breaks 21.9 Ca–In (3.31 to 3.34 Å), 5.5 Ca–Ca (3.82 Å), 5.5 Y–In (3.26 Å) and 1.4 Y–Y (3.82 Å) bonds per nm², for the two new faces together.", "The slab's two sides differ, so its energy and stress are their means, and any pair of numbers is in the order of the terminations.", "The slab is bare and stoichiometric. A learned potential (PET-OMat) chose its cut and starting positions, from which r²SCAN relaxed it, with its middle held. A reconstruction may have been missed, and no other thickness was tried."], "structure": {"cell": {"a": 3.817, "c": 19.151}, "sites": [["Ca", "2g", 0, 0, 0.1976], ["Ca", "2g", 0, 0, 0.3988], ["Y", "1a", 0, 0, 0], ["In", "1d", 0.5, 0.5, 0.5], ["In", "2h", 0.5, 0.5, 0.0952], ["In", "2h", 0.5, 0.5, 0.2976]], "relaxed_in": "r²SCAN", "starting_structure": "a calculated one from the Alexandria database", "slab": {"atoms": 40, "thickness_A": 15.3, "surface_cell": {"a": 3.82, "b": 19.15, "gamma": 90.0}}}, "values": {"mean_surface_energy_J_per_m2": 0.98, "work_function_eV": [2.88, 4.04], "mean_tensile_surface_stress_averaged_over_directions_N_per_m": 0.5, "outer_atoms_move_out_from_slab_middle_A": [{"Ca": -0.04, "Y": -0.21}, {"In": {"least": -0.15, "greatest": -0.03}}]}, "ground_state": {"method": "r²SCAN", "program": "dft", "energy_above_hull_meV_per_atom": 7, "magnetic_order": "none"}, "notes_on_the_results": {"notes": ["Another cut of this face gives 0.97 J/m², as the mean of its two sides."]}, "run_times": {"this_property": ["The learned potential PET-OMat, first guess at the structure, which DFT may not use (10 atoms): 8 s on 4 vCPUs (Intel Xeon).", "The learned potential PET-OMat, screening and relaxations of candidate slabs, 3 runs (at most 112 atoms): from 32 s (1 face) to 4.3 min (15 faces) on 16 vCPUs (AMD EPYC), summing to 5.4 min.", "r²SCAN relaxation in a fixed cell, 5 runs (cell with vacuum): from 11 s (10 atoms, 100 k-points, 4 steps) to 2.0 min (40 atoms, 20 k-points, 4 steps) on 16 vCPUs, summing to 5.0 min.", "r²SCAN single point, 6 runs: from 16 s (10 atoms, 900 k-points) to 2.4 min (40 atoms, 45 k-points, cell with vacuum) on 16 vCPUs, summing to 6.5 min.", "r²SCAN single point, 2 runs (10 atoms, 225 k-points, cell with vacuum): 47 to 48 s each on 4 vCPUs (Intel Xeon).", "Together these used 4.6 vCPU-hours.", "These runs were for 5 cuts of its faces together."]}}